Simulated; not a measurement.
{"formula": "Cr4Rh2Ir3", "space_group": "C2/m", "property": "electric field gradients and quadrupole couplings", "method": {"name": "r²SCAN", "program": "dft", "known_error": "These runs use the DFT code's usual PAW data, as the ground state did."}, "notes": ["The gradients are for atoms at rest. Vzz is the tensor's principal value of largest size. A coupling is the size of eQVzz/h, for the isotope's tabulated quadrupole moment Q (Stone, IAEA, INDC(NDS)-0833, 2021). A site's number counts its element's sites in the structure's order.", "Spin–orbit coupling is left out, which can move the gradients at and beside Ir. In our tests it moved some heavy elements' by next to nothing, and Bi's in Bi₂Se₃ by over half.", "The gradients are those of the magnetic state, whose order, uneven filling of the orbitals or slight distortion can give a site a gradient or an asymmetry that the structure's symmetry forbids. Where it makes a site's atoms differ, the largest is given. An NQR line leaves out the hyperfine field of that order, which would split it.", "The remaining notes are on the crystal's structure and ground state.", "r²SCAN puts the magnetic metals Cr, Fe and Co too low in energy beside many of their compounds, so one that has been made can seem unstable, most of all where that element is among its competing phases.", "r²SCAN can give a metal moments that are too large, or that the real one lacks, and can choose the wrong order.", "r²SCAN's large moments on Cr made several metals' volumes over 5% too large in our tests."], "caution": "Some of these results are doubtful; see the notes after them.", "values": {"sites": {"Cr1": {"Vzz_1e21_V_per_m2": 1.2, "asymmetry": 0.23, "isotope": "53Cr", "quadrupole_coupling_size_MHz": 4.34, "highest_NQR_line_MHz": 2.19}, "Cr2": {"Vzz_1e21_V_per_m2": -0.82, "asymmetry": 0.34, "isotope": "53Cr", "quadrupole_coupling_size_MHz": 2.98, "highest_NQR_line_MHz": 1.52}, "Rh": {"Vzz_1e21_V_per_m2": 2.92, "asymmetry": 0.38}, "Ir1": {"Vzz_1e21_V_per_m2": 6.82, "asymmetry": 0.04, "Vzz_axis": "at 31° to its shortest bond (to Cr)", "isotope": "191Ir", "quadrupole_coupling_size_MHz": 135, "highest_NQR_line_MHz": 67.3}, "Ir2": {"Vzz_1e21_V_per_m2": -6.04, "asymmetry": 0.29, "Vzz_axis": "at 25° to its shortest bond (to Ir)", "isotope": "191Ir", "quadrupole_coupling_size_MHz": 119, "highest_NQR_line_MHz": 60.4}}}, "structure": {"cell": {"a": 8.408, "b": 3.813, "c": 8.042, "beta": 107.57}, "sites": [["Cr", "4i", 0.0068, 0, 0.3307], ["Cr", "4i", 0.3348, 0, 0.109], ["Rh", "4i", 0.3295, 0, 0.7769], ["Ir", "2a", 0, 0, 0], ["Ir", "4i", 0.3372, 0, 0.4458]], "relaxed_in": "r²SCAN", "starting_structure": "a calculated one from the Alexandria database"}, "ground_state": {"method": "r²SCAN", "program": "dft", "energy_above_hull_meV_per_atom": 38, "magnetic_order": "antiferromagnetic"}, "notes_on_the_results": {"notes": ["By Löwdin's projections in the DFT code, Ir1's d orbitals hold 7.95 electrons, and dxy + dx²−y² − (dxz + dyz)/2 − dz² is −0.01, with z along the axis of Vzz; Ir2's d orbitals hold 7.93 electrons, and dxy + dx²−y² − (dxz + dyz)/2 − dz² is +0.03, with z along the axis of Vzz. These counts move charge from anions to cations, so they compare only between sites with like neighbours, and to about 0.03 electron. A positive imbalance makes Vzz more positive, but uneven p orbitals, which aren't counted, often outweigh it.", "The gradient at Ir1 and Ir2 is less sure than the known error says.", "At Cr1, Cr2 and Rh, a coarser mesh of k-points may change the gradient by up to a quarter, or by 0.04 × 10²¹ V/m² where it is small."]}, "run_times": {"this_property": ["r²SCAN single point with electric field gradients (18 atoms, 960 k-points, spin-polarised): 8.3 min on 16 vCPUs (Intel Xeon).", "r²SCAN single point with electric field gradients on a coarser k-mesh as a check (18 atoms, 400 k-points, spin-polarised): 87 s on 16 vCPUs (Intel Xeon).", "r²SCAN single point (18 atoms, 392 k-points, spin-polarised): 2.0 min on 16 vCPUs (AMD EPYC).", "Together these used 3.1 vCPU-hours."]}}